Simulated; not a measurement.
{"formula": "FrLiCmO3", "space_group": "Cmcm", "property": "relaxed structure and formation energy", "method": {"name": "r²SCAN", "program": "dft", "known_error": "On compounds of Pa to Cm in our tests, with or without rVV10, it missed over 50 measured formation enthalpies by 0.07 to 0.08 eV per atom and 147 volumes by 2.2% on average."}, "notes": ["DFT took every step of the relaxation. No distortion of lower symmetry was looked for, except any that an order of spins or orbitals brings, so the crystal may be unstable against one.", "The values with spin–orbit coupling rest on a further run, with no atom moved and the spins started along c. All the others leave it out. With Pa to Cm we haven't tested the coupling's effect on the formation energy against measurement, and it can differ much between functionals and between programs.", "The hull is built from a list of measured and predicted phases of these elements, in the same method. Most of those were relaxed by a learned potential and then loosely by DFT, which in a few left the potential's cell as it was.", "The density takes Cm's mass number as 247.", "The states at the Fermi level are averaged over about 0.1 eV.", "A label such as O1 counts that element's sites, in the structure's order.", "Our list of phases has no other structure of this formula, so none was compared.", "Nearly all the compounds of Cm and Fr from which the hull is built are copies of like elements' compounds, so a missing competing phase is likelier than usual.", "Francium and curium have no stable isotopes, so this crystal is radioactive.", "Without a U, r²SCAN can turn an insulating oxide or halide with moments into a metal.", "r²SCAN can choose the wrong magnetic order in a metal."], "caution": "Some of these results are doubtful; see the notes after them.", "structure": {"cell": {"a": 3.589, "b": 13.298, "c": 8.946}, "sites": [["Fr", "4c", 0, 0.2653, 0.25], ["Li", "4c", 0, 0.5434, 0.25], ["Cm", "4a", 0, 0, 0], ["O", "4c", 0, 0.9752, 0.25], ["O", "8f", 0, 0.401, 0.551]], "relaxed_in": "r²SCAN", "before_relaxation": {"source": "a guess, made by putting other elements into another crystal's structure, with its cell estimated from like compounds, by learned potentials and a fit to DFT's volumes", "space_group": "Cmcm", "cell": {"a": 3.604, "b": 13.181, "c": 9.053}, "sites": [["Fr", "4c", 0, 0.264, 0.25], ["Li", "4c", 0, 0.5423, 0.25], ["Cm", "4a", 0, 0, 0], ["O", "4c", 0, 0.9714, 0.25], ["O", "8f", 0, 0.4005, 0.553]]}}, "values": {"formation_energy_eV_per_atom": -2.344, "energy_above_hull_meV_per_atom": 0, "band_gap_eV": 0.0, "states_at_fermi_level_per_eV_per_atom": 0.41, "unenhanced_sommerfeld_coefficient_mJ_per_K2_per_mol_of_atoms": 0.97, "density_g_per_cm3": 8.17, "volume_Å3_per_atom": 17.79, "magnetic_order": "ferromagnetic", "kind_of_order_is_decided_in_this_method": false, "net_moment_μB_per_formula_unit": 6.0, "formation_energy_with_spin_orbit_eV_per_atom": -2.38, "band_gap_with_spin_orbit_eV": 0.0, "states_at_fermi_level_with_spin_orbit_per_eV_per_atom": 0.34, "dimensions_of_bonding": 3, "is_polar": false, "nearest_neighbours_Å": {"Li–O": 1.93, "Cm–O": 2.26, "Fr–O": 3.24}, "neighbours": {"Fr": "8 O (2 at 3.24, 2 at 3.32 and 4 at 3.36 Å) [1 more O at 3.86 Å]", "Li": "4 O (2 at 1.93 and 2 at 2.01 Å) [LiO₄, with angles of 100, 126 and 135°]", "Cm": "6 O (2 at 2.26 and 4 at 2.27 Å) [CmO₆ octahedron, angles 76 to 104°]", "O1": "2 Li at 2.01 Å (126° apart), 2 Cm at 2.26 Å and 2 Fr at 3.32 Å", "O2": "1 Li at 1.93 Å, 2 Cm at 2.27 Å and 3 Fr (1 at 3.24 and 2 at 3.36 Å)"}, "shortest_distances_of_other_pairs_Å": {"Li–Cm": 2.92, "Fr–Li": 3.45, "Fr–Fr": 3.59, "Li–Li": 3.59, "Cm–Cm": 3.59}, "lowest_mixture_of_other_formulas": [{"formula": "FrLiCm2O4", "space_group": "Cmcm", "share_of_atoms": 0.308, "formation_energy_eV_per_atom": -2.787, "structure_is_by_analogy": true}, {"formula": "Fr2O2", "space_group": "Immm", "share_of_atoms": 0.256, "formation_energy_eV_per_atom": -1.041, "structure_is_by_analogy": true}, {"formula": "Cm7O12", "space_group": "R-3", "share_of_atoms": 0.244, "formation_energy_eV_per_atom": -3.306, "structure_is_by_analogy": true}, {"formula": "Li2O", "space_group": "Fm-3m", "share_of_atoms": 0.192, "formation_energy_eV_per_atom": -1.982, "structure_is_from": "the Materials Project"}], "energy_above_that_mixture_meV_per_atom": -33}, "notes_on_the_results": {"notes": ["Through its 4 O, Li shares edges with 4 Cm, and corners with 2 Li (Li–O–Li 126°). Through its 6 O, Cm shares edges with 4 Li and 2 Cm, and corners with 2 Cm (Cm–O–Cm 163°). That count leaves out Fr.", "The formation energy is relative to bcc Fr (a calculated form, as the solid has never been made), bcc Li, antiferromagnetic distorted double hcp Cm and O₂ molecules.", "The relaxed crystal is itself among the listed phases, one built by analogy with a form of CsLiCeO₃.", "The magnetic order is undecided, since the lowest states are too close to rank with confidence."]}, "run_times": {"relaxation_and_ground_state": ["r²SCAN single point, 6 runs (12 atoms, spin-polarised): from 33 s (120 k-points, light settings) to 83 s (192 k-points, light settings) on 4 vCPUs, summing to 4.5 min.", "r²SCAN single point, 11 runs (spin-polarised): from 13 s (12 atoms, 120 k-points, light settings) to 94 s (48 atoms, 48 k-points, light settings) on 16 vCPUs, summing to 7.4 min.", "r²SCAN relaxation (12 atoms, 160 k-points, spin-polarised, 10 steps): 3.1 min on 16 vCPUs (Intel Xeon).", "r²SCAN single point with band energies, 2 runs (12 atoms, 432 k-points, spin-polarised): 38 s (bands at 10 k-points) and 54 s (bands at 172 k-points) on 16 vCPUs (Intel Xeon).", "r²SCAN single point with density of states (12 atoms, 108 k-points, 864-point k-mesh for the density of states, spin-polarised): 42 s on 16 vCPUs (Intel Xeon).", "r²SCAN+SOC single point with density of states (12 atoms, 108 k-points, 864-point k-mesh for the density of states): 4.0 min on 16 vCPUs (Intel Xeon).", "Together these used 4.8 vCPU-hours."]}}